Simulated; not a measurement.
{"formula": "BaMgTe2O7", "space_group": "Ama2", "property": "point defect", "of": {"defect": "N on O's site", "site": ["O", "4b", 0.25, 0.4857, 0.9641]}, "method": {"name": "HSE06 supercell at one k-point, with the atoms held where r²SCAN left them after a search in PBEsol, and corrected for its size", "program": "VASP 6.6.1, with our DFT code for the band gap and the permittivities, and pydefect 0.10.1 for the correction"}, "notes": ["Only the nearest neighbours are listed, so longer bonds may be left out.", "The remaining notes are on the crystal's structure and ground state.", "The gap in r²SCAN is typically 20 to 30% too narrow, by our tests."], "caution": "Some of these results are doubtful; see the notes after them.", "values": {"host_band_gap_eV": 3.81, "stable_charges": [3, 1, 0, -1], "further_charges_may_be_stable": true, "transition_levels": [{"charges": "+3/+1", "above_valence_band_eV": 1.05, "below_conduction_band_eV": 2.76}, {"charges": "+1/0", "above_valence_band_eV": 1.82, "below_conduction_band_eV": 1.99}, {"charges": "0/-1", "above_valence_band_eV": 2.05, "below_conduction_band_eV": 1.76}]}, "structure": {"cell": {"a": 5.579, "b": 15.279, "c": 7.324}, "sites": [["Ba", "4b", 0.25, 0.2088, 0], ["Mg", "4b", 0.25, 0.1175, 0.4856], ["Te", "4b", 0.25, 0.4221, 0.7383], ["Te", "4b", 0.25, 0.4263, 0.2553], ["O", "4a", 0, 0, 0.125], ["O", "4b", 0.25, 0.364, 0.4975], ["O", "4b", 0.25, 0.4857, 0.9641], ["O", "8c", 0.0057, 0.1439, 0.6879], ["O", "8c", 0.0061, 0.3444, 0.8089]], "relaxed_in": "r²SCAN", "starting_structure": "a measured one from the Crystallography Open Database"}, "ground_state": {"method": "r²SCAN", "program": "our DFT code", "energy_above_hull_meV_per_atom": 0, "magnetic_order": "none"}, "notes_on_the_results": {"notes": ["Charges from +3 to −1 were calculated, in a supercell of 88 atoms whose images lie 10.1 Å apart. There, at one mean-value k-point, away from Γ, VASP relaxed 17 defect structures with PBEsol, and then, with r²SCAN, the best at each charge that the defect held. A relaxation stops, often at its first step in the second functional, once it is predicted to gain under 4 meV more in the first or 8 meV in the second, and that gain is counted. One that runs out of steps may have up to 50 meV left. The size correction (after Kumagai and Oba) uses a static permittivity of 9.1 to 18.9 by axis. Of three sites it is on the one that is lowest at a charge of −1, by 0.65 and 1.04 eV in PBEsol. Its other charges were started only there, and on another site its levels may differ. Of the five sites that O has, only three were calculated.", "VASP then ran HSE06 on five of the defect's structures and on the perfect cell, with the atoms held. Those are the states that were stable in r²SCAN or might become so, and the hybrid hasn't tested any other charge. The valence-band top is the perfect cell's highest level, moved by r²SCAN's step from its k-point to the true top, and the gap of 3.8 eV is HSE06's by our DFT code. These values leave out spin–orbit coupling, which hardly changes the ground state's gap.", "As the Fermi level rises through the gap, the defect's charge goes from +3 to +1, then 0, then −1. (+3/+1) lies 1.05 eV above the valence-band top and 2.76 eV below the conduction-band bottom. It takes more than one electron at once, but there the charge +2 lies 0.08 eV higher, so near that a negative U isn't shown. (+1/0) lies 1.82 eV above the valence-band top and 1.99 eV below the conduction-band bottom. (0/−1) lies 2.05 eV above the valence-band top and 1.76 eV below the conduction-band bottom.", "Counting from the valence-band top, the study from r²SCAN's energies, in the same gap, has (+3/+2) at 0.98 eV; (+2/+1) at 1.03 eV; (+1/0) at 1.72 eV; (0/−1) at 2.18 eV.", "At a charge of −1, it has 2 Te at 1.94 to 2.02 Å and 1 Mg at 2.05 Å, where O had 2 Te at 1.92 to 2.32 Å and 1 Mg at 2.02 Å. At a charge of 0, with one unpaired electron and 77% of the atoms' spin on one N, it has 2 Te at 2.00 to 2.26 Å and 1 Mg at 2.09 Å, where O had 2 Te at 1.92 to 2.32 Å and 1 Mg at 2.02 Å. At a charge of +1, it has 1 O at 1.44 Å, 1 Te at 2.09 Å and 1 Mg at 2.11 Å, where O had 2 Te at 1.92 to 2.32 Å and 1 Mg at 2.02 Å (of which 1 Te is now 2.53 Å away), and lies 0.6 Å off the site, and one O atom has moved 0.8 Å towards the defect's site. At a charge of +3, it has 2 O at 1.40 Å, where O had 2 Te at 1.92 to 2.32 Å and 1 Mg at 2.02 Å (of which 1 Mg is now 2.24 Å away and 2 Te are now 2.26 to 3.26 Å away), and lies 1.2 Å off the site, and one O atom has moved 0.9 Å towards the defect's site.", "The charge 0 is stable by only 0.11 eV, which is within this method's error, so it may not be stable at all. HSE06 often makes so wide a gap too narrow, by a few tenths of an eV or, in the widest, by over 2 eV, so levels may lie further from one edge or both than is given, and one just inside the true gap may be missed."], "on_the_method": {"known_error": "Only two deep acceptors' levels were checked, which were 0.06 and 0.13 eV deeper than measured."}}, "run_times": {"this_property": ["Our DFT code, r²SCAN single point (22 atoms, 36 k-points): 17 s on 4 vCPUs (AMD EPYC).", "Our DFT code, HSE06 single point with band energies (22 atoms, 36 k-points, bands at 1 k-point): 2.0 min on 16 vCPUs (AMD EPYC).", "Our DFT code, r²SCAN single point with band energies (22 atoms, 64 k-points, bands at 4 k-points): 23 s on 4 vCPUs (AMD EPYC).", "Our DFT code, r²SCAN DFPT Γ-point phonons, permittivity and Born charges with their ground state (22 atoms, 48 k-points, further k-points of its own for the field's response): 2.4 min on 16 vCPUs (AMD EPYC).", "pydefect, finite-size charge corrections, 22 runs: 2 to 4 s each on 4 vCPUs (AMD EPYC), summing to 57 s.", "Its runs, timed or not, include those on the perfect crystal, and the semilocal search for the defect's structures."]}}